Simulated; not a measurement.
{"formula": "OsSbS", "space_group": "P2_1/c", "property": "phonon spectrum", "method": {"name": "harmonic phonons by finite displacements in r²SCAN", "program": "The DFT code for the forces and phonopy 4.13 for the interpolation, with our own scripts for the force constants and sums", "known_error": "In our tests of r²SCAN on insulators without moments, the highest optical frequency at Γ, without any longitudinal shift, was typically 1.3% from the measured one (91 crystals) and the entropy at 298 K 1.2% (62), with nine in ten within about 6 and 4%, but one soft polar mode was 30% too low."}, "notes": ["The force constants are from frozen waves at 8 distinct wavevectors, on a superlattice that is at least 12 Å across.", "The LO–TO splitting is from Born charges and ε∞ found by perturbation theory with r²SCAN.", "The sums over the modes are given whether or not the crystal survives to each temperature, and leave out anharmonicity and thermal expansion.", "An instability between the calculated wavevectors could be missed, as could a weak one to a uniform strain.", "The Debye temperature is that of a Debye spectrum with the same mean frequency, and can lie far from the usual one, which rests on the sound waves.", "The dispersion's lines are in the reciprocal axes of the conventional cell, and run from Γ up to the wave that doubles the primitive cell. A point with * is interpolated, which is least sure for the lowest branches, and can make a real mode imaginary. At ζ = 0 the longitudinal modes have their shift for that direction.", "Wavevectors q are in the reciprocal axes of the conventional cell.", "The values leave out spin–orbit coupling.", "The remaining notes are on the crystal's structure and ground state.", "The gap in r²SCAN is typically 20 to 30% too narrow, by our tests."], "values": {"has_imaginary_modes": false, "highest_frequency_cm-1": 430, "optical_frequencies_at_gamma_cm-1": [110, 115, 119, 129, 130, 136, 159, 160, 160, 163, 164, 185, 187, 191, 192, 193, 194, 206, 207, 216, 225, 306, 316, 318, 323, 325, 339, 348, 360, 386, 396, 405, 430], "frequencies_at_zone_boundary_cm-1": {"q = (1/2, 0, 0)": [71, 80, 88, 89, 127, 139, 141, 143, 145, 148, 152, 153, 158, 159, 162, 168, 182, 186, 201, 206, 207, 222, 223, 239, 305, 315, 315, 322, 323, 341, 352, 357, 389, 397, 410, 427], "q = (0, 1/2, 0)": [75, 75, 88, 88, 126, 126, 132, 132, 138, 138, 148, 148, 166, 166, 184, 184, 194, 194, 201, 201, 204, 204, 224, 224, 307, 307, 321, 321, 339, 339, 350, 350, 399, 399, 419, 419], "q = (0, 0, 1/2)": [81, 81, 83, 83, 132, 132, 136, 136, 142, 142, 155, 155, 160, 160, 171, 171, 187, 187, 205, 205, 215, 215, 227, 227, 311, 311, 320, 320, 336, 336, 351, 351, 391, 391, 418, 418], "q = (1/2, 0, 1/2)": [92, 92, 103, 103, 125, 125, 130, 130, 141, 141, 157, 157, 158, 158, 184, 184, 191, 191, 194, 194, 207, 207, 221, 221, 310, 310, 318, 318, 337, 337, 353, 353, 395, 395, 418, 418], "q = (1/2, 1/2, 1/2)": [96, 96, 104, 104, 130, 130, 132, 132, 144, 144, 160, 160, 160, 160, 180, 180, 187, 187, 200, 200, 206, 206, 221, 221, 306, 306, 320, 320, 337, 337, 351, 351, 402, 402, 415, 415], "q = (1/2, 1/2, 0)": [104, 104, 114, 114, 123, 123, 130, 130, 138, 138, 143, 143, 166, 166, 171, 171, 186, 186, 201, 201, 213, 213, 230, 230, 313, 313, 318, 318, 338, 338, 348, 348, 398, 398, 418, 418], "q = (0, 1/2, 1/2)": [108, 108, 111, 111, 122, 122, 126, 126, 140, 140, 151, 151, 157, 157, 176, 176, 188, 188, 201, 201, 214, 214, 232, 232, 310, 310, 312, 312, 336, 336, 353, 353, 401, 401, 413, 413]}, "dispersion_cm-1": {"(ζ, 0, 0)": {"ζ = 0": [0, 0, 0, 110, 115, 119, 129, 130, 136, 159, 160, 160, 164, 166, 185, 187, 191, 192, 194, 195, 207, 216, 225, 233, 306, 316, 323, 323, 325, 339, 350, 360, 386, 396, 414, 430], "ζ = 1/4*": [42, 45, 79, 106, 111, 126, 129, 131, 139, 155, 158, 159, 164, 168, 174, 183, 185, 185, 200, 204, 207, 215, 225, 237, 306, 315, 321, 322, 323, 339, 351, 359, 387, 397, 412, 429], "ζ = 1/2": [71, 80, 88, 89, 127, 139, 141, 143, 145, 148, 152, 153, 158, 159, 162, 168, 182, 186, 201, 206, 207, 222, 223, 239, 305, 315, 315, 322, 323, 341, 352, 357, 389, 397, 410, 427]}, "(0, ζ, 0)": {"ζ = 0": [0, 0, 0, 110, 115, 119, 129, 130, 138, 159, 160, 163, 164, 165, 185, 187, 192, 193, 193, 194, 206, 216, 225, 225, 306, 316, 318, 323, 326, 347, 348, 360, 386, 401, 405, 430], "ζ = 1/4*": [38, 49, 74, 105, 113, 121, 127, 132, 134, 152, 156, 158, 165, 168, 185, 189, 190, 192, 197, 198, 205, 212, 224, 225, 306, 311, 320, 321, 332, 346, 348, 356, 390, 404, 407, 428], "ζ = 1/2": [75, 75, 88, 88, 126, 126, 132, 132, 138, 138, 148, 148, 166, 166, 184, 184, 194, 194, 201, 201, 204, 204, 224, 224, 307, 307, 321, 321, 339, 339, 350, 350, 399, 399, 419, 419]}, "(0, 0, ζ)": {"ζ = 0": [0, 0, 0, 110, 115, 119, 129, 130, 136, 159, 160, 160, 164, 167, 185, 187, 191, 192, 194, 204, 207, 216, 222, 225, 306, 316, 323, 325, 333, 339, 349, 360, 386, 396, 406, 430], "ζ = 1/4*": [44, 44, 76, 107, 108, 126, 129, 132, 142, 147, 160, 163, 165, 166, 175, 182, 185, 188, 202, 207, 212, 213, 224, 228, 307, 316, 321, 323, 334, 338, 349, 356, 387, 395, 410, 426], "ζ = 1/2": [81, 81, 83, 83, 132, 132, 136, 136, 142, 142, 155, 155, 160, 160, 171, 171, 187, 187, 205, 205, 215, 215, 227, 227, 311, 311, 320, 320, 336, 336, 351, 351, 391, 391, 418, 418]}}, "density_of_states": {"bin_width_cm-1": 25, "percent_of_modes": [0, 1, 2, 4, 9, 14, 12, 11, 12, 3, 0, 0, 11, 6, 5, 4, 6, 1]}, "mean_frequency_cm-1": 224, "mean_frequency_by_element_cm-1": {"Os": 162, "Sb": 168, "S": 341}, "debye_temperature_of_the_mean_frequency_K": 429, "widest_gap_cm-1": 64, "branch_groups": [{"branches": 24, "range_cm-1": [0, 239], "kinetic_energy_percent": {"Sb": 49, "Os": 48}}, {"branches": 8, "range_cm-1": [303, 360], "kinetic_energy_percent": {"S": 93}}, {"branches": 4, "range_cm-1": [386, 430], "kinetic_energy_percent": {"S": 95}}], "zero_point_energy_meV_per_atom": 41.6, "vibrational_free_energy_meV_per_atom": {"50 K": 41, "100 K": 39, "200 K": 25, "298 K": 2, "600 K": -111, "1000 K": -320}, "vibrational_entropy_J_per_K_mol_atoms": {"50 K": 1.7, "100 K": 7.4, "200 K": 18.7, "298 K": 27.2, "600 K": 43.6, "1000 K": 56.1}, "isochoric_heat_capacity_J_per_K_mol_atoms": {"50 K": 4.5, "100 K": 12.3, "200 K": 19.8, "298 K": 22.3, "600 K": 24.2, "1000 K": 24.7}, "isochoric_specific_heat_at_298_K_J_per_g_K": 0.195, "mean_on_site_force_constant_N_per_m": {"Os": 333, "Sb": 221, "S": 229}, "rms_displacement_along_one_axis_at_298_K_Å": {"Os": 0.049, "Sb": 0.057, "S": 0.059}, "rms_displacement_along_one_axis_at_0_K_Å": {"Os": 0.025, "Sb": 0.03, "S": 0.041}, "rms_displacement_by_axis_at_298_K_Å": {"Os": {"a": 0.049, "b": 0.049, "c": 0.049}, "Sb": {"a": 0.057, "b": 0.056, "c": 0.058}, "S": {"a": 0.058, "b": 0.058, "c": 0.058}}}, "structure": {"cell": {"a": 6.243, "b": 6.164, "c": 6.252, "beta": 111.48}, "sites": [["Os", "4e", 0.2044, 0.0132, 0.1978], ["Sb", "4e", 0.3509, 0.6296, 0.1277], ["S", "4e", 0.1466, 0.1323, 0.8197]], "relaxed_in": "r²SCAN", "starting_structure": "a calculated one from the Materials Project"}, "ground_state": {"method": "r²SCAN", "program": "dft", "energy_above_hull_meV_per_atom": 0, "magnetic_order": "none"}, "notes_on_the_results": {"notes": ["The optical frequencies at Γ are without the shift of the longitudinal modes, which takes none above the highest.", "The zone's boundary is listed only where a wave doubles the cell. The softest mode there has 61% of its kinetic energy on Os, 29% on Sb and 11% on S, and moves the atoms mostly along c."]}, "run_times": {"this_property": ["r²SCAN single point (12 atoms, 128 k-points): 17 s on 4 vCPUs (AMD EPYC).", "r²SCAN single point, 81 runs: from 10 s (12 atoms, 128 k-points) to 39 s (24 atoms, 64 k-points) on 16 vCPUs (AMD EPYC), summing to 31 min.", "r²SCAN DFPT permittivity and Born charges with their ground state (12 atoms, 5×5×5 k-mesh, further k-points of its own for the field's response): 39 s on 16 vCPUs (AMD EPYC).", "phonopy, phonon spectrum and thermal properties from given force constants (12 atoms): 3 s on 4 vCPUs (AMD EPYC).", "phonopy, phonon density of states from given force constants (12 atoms): 2 s on 4 vCPUs (AMD EPYC).", "phonopy, phonon dispersion from given force constants (12 atoms): 2 s on 4 vCPUs (AMD EPYC).", "Together these used 8.4 vCPU-hours."]}}